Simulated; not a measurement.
{"formula": "Hf2N2S", "space_group": "Immm", "property": "point defect", "of": {"defect": "S vacancy"}, "method": {"name": "DD-RSH-CAM supercell at one k-point, with the atoms held where r²SCAN left them after a search in PBEsol, and corrected for its size", "program": "VASP 6.6.1, with our DFT code for the band gap and the permittivities, and pydefect 0.10.1 for the correction", "known_error": "Seven anion vacancies' levels were 0.2 eV from measured ones on average."}, "notes": ["Charges from +2 to −2 were calculated, in a supercell of 60 atoms whose images lie 10.7 Å apart. There, at one mean-value k-point, away from Γ, VASP relaxed nine defect structures with PBEsol, and then, with r²SCAN, the best at each charge that the defect held. A relaxation stops, often at its first step in the second functional, once it is predicted to gain under 4 meV more in the first or 8 meV in the second, and that gain is counted. One that runs out of steps may have up to 50 meV left. The size correction (after Kumagai and Oba) uses a static permittivity of 11 to 45 by axis.", "The remaining notes are on the crystal's structure and ground state.", "A real form can lie above another if it is made at high pressure or temperature. DFT can also misrank two forms, as r²SCAN puts rutile above anatase, and hcp Co above bcc.", "The gap in r²SCAN is typically 20 to 30% too narrow, by our tests."], "caution": "Some of these results are doubtful; see the notes after them.", "structure": {"cell": {"a": 3.504, "b": 4.13, "c": 11.454}, "sites": [["Hf", "4i", 0, 0, 0.174], ["N", "4j", 0.5, 0, 0.2786], ["S", "2b", 0, 0.5, 0.5]], "relaxed_in": "r²SCAN", "starting_structure": "a calculated one from the Materials Project"}, "values": {"host_band_gap_eV": 3.52, "stable_charges": [2, 1, 0, -1], "further_charges_may_be_stable": true, "transition_levels": [{"charges": "+2/+1", "above_valence_band_eV": 1.65, "below_conduction_band_eV": 1.88}, {"charges": "+1/0", "above_valence_band_eV": 2.21, "below_conduction_band_eV": 1.31}, {"charges": "0/-1", "above_valence_band_eV": 3.12, "below_conduction_band_eV": 0.4}]}, "ground_state": {"method": "r²SCAN", "program": "our DFT code", "energy_above_hull_meV_per_atom": 44, "magnetic_order": "none"}, "notes_on_the_results": {"notes": ["VASP then ran DD-RSH-CAM on five of the defect's structures and on the perfect cell, with the atoms held. Those are the states that were stable in r²SCAN or might become so, and the hybrid hasn't tested any other charge. The valence-band top is the perfect cell's highest level, moved by r²SCAN's step from its k-point to the true top, and the gap of 3.5 eV is DD-RSH-CAM's by our DFT code. These values leave out spin–orbit coupling, which hardly changes the ground state's gap. DD-RSH-CAM's share of exact exchange falls from 100% at short range to 14% at long range, which is the inverse of the crystal's electronic permittivity, and is half way between at 0.4 Å. Where a band edge is made of d levels whose shell isn't full, DD-RSH-CAM's gap can be far too wide: by 1 to 3 eV in the monoxides from MnO to NiO (Liu et al., 2020, J. Phys.: Condens. Matter 32, 015502). In our tests it is 0.7 eV too wide in TiO₂, whose shell is empty, and in LiCoO₂, whose cobalt has no moment, it is 6.5 eV where HSE06 gives 4.2.", "A charge of −2 isn't counted, since its last carriers may belong to the host, and stay near the defect only in so small a cell. But it may be a real state of the defect.", "As the Fermi level rises through the gap, the defect's charge seems to go from +2 to +1, then 0, then −1, then −2. (+2/+1) lies 1.65 eV above the valence-band top and 1.88 eV below the conduction-band bottom. (+1/0) lies 2.21 eV above the valence-band top and 1.31 eV below the conduction-band bottom. (0/−1) lies 3.12 eV above the valence-band top and 0.40 eV below the conduction-band bottom. (−1/−2) isn't settled, and came out 3.24 eV above the valence-band top and 0.28 eV below the conduction-band bottom.", "Counting from the valence-band top, the study from r²SCAN's energies, in HSE06's gap of 3.2 eV, has (+2/+1) at 1.28 eV; (+1/0) at 1.91 eV; (0/−1) at 2.78 eV. That puts (+2/+1) 1.92 eV, (+1/0) 1.29 eV and (0/−1) 0.42 eV below HSE06's conduction-band bottom.", "At a charge of +2, its 4 nearest Hf (at first 2.65 Å away) move about 0.15 Å outwards, and its 2 nearest N (at first 3.19 Å away) move about 0.1 Å inwards. At a charge of +1, with one unpaired electron and 72% of the atoms' spin on four Hf, its 4 nearest Hf (at first 2.65 Å away) move about 0.05 Å outwards, and its 2 nearest N (at first 3.19 Å away) move about 0.1 Å inwards. At a charge of 0, its 4 nearest Hf (at first 2.65 Å away) move by under 0.05 Å on average, and its 2 nearest N (at first 3.19 Å away) move about 0.1 Å inwards. At a charge of −1, with one unpaired electron and 65% of the atoms' spin on four Hf, its 4 nearest Hf (at first 2.65 Å away) move about 0.05 Å inwards, and its 2 nearest N (at first 3.19 Å away) move about 0.15 Å inwards. At a charge of −2, its 4 nearest Hf (at first 2.65 Å away) move about 0.05 Å inwards, and its 2 nearest N (at first 3.19 Å away) move about 0.2 Å inwards.", "That near the conduction-band bottom, and at so high a charge, (−1/−2) may not lie in the gap at all, given the error of the correction for the cell's size.", "The remaining notes are on the crystal's structure and ground state.", "The crystal lies 44 meV per atom above another structure of this formula, one built by analogy with a form of Zr₂N₂S, in space group P6_3/mmc."]}, "run_times": {"this_property": ["Our DFT code, r²SCAN DFPT permittivity and Born charges with their ground state (5 atoms, 200 k-points, further k-points of its own for the field's response): 62 s on 4 vCPUs (AMD EPYC).", "Our DFT code, RPA@r²SCAN dielectric matrix at one q-point with its ground state (5 atoms, 9 k-points, 744 empty bands, 150 eV screening cutoff): 10 s on 4 vCPUs (AMD EPYC).", "Our DFT code, DD-RSH-CAM single point (5 atoms, 144 k-points): 21 s on 16 vCPUs (AMD EPYC).", "Our DFT code, DD-RSH-CAM's screened stand-in single point with band energies (5 atoms, 144 k-points, bands at 3 k-points): 43 s on 16 vCPUs (AMD EPYC).", "Our DFT code, r²SCAN single point (5 atoms, 144 k-points): 6 s on 4 vCPUs (AMD EPYC).", "Our DFT code, HSE06 single point with band energies (5 atoms, 144 k-points, bands at 3 k-points): 44 s on 16 vCPUs (AMD EPYC).", "Our DFT code, r²SCAN single point with band energies (5 atoms, 243 k-points, bands at 4 k-points): 6 s on 4 vCPUs (AMD EPYC).", "Our DFT code, r²SCAN DFPT Γ-point phonons, permittivity and Born charges with their ground state (5 atoms, 200 k-points, further k-points of its own for the field's response): 25 s on 16 vCPUs (AMD EPYC).", "pydefect, finite-size charge corrections, 15 runs: 2 s each on 4 vCPUs (AMD EPYC), summing to 30 s.", "Its runs, timed or not, include those on the perfect crystal, and the semilocal search for the defect's structures."]}}